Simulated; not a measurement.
{"reaction": "ZnMe(NHEt) → ZnMe + NHEt", "what": "Loss of NHEt from (ethylamido)(methyl)zinc as a radical, in the gas", "ligands": {"Me": "methyl", "NHEt": "ethylamido"}, "about": "Each species is calculated as one uncharged molecule in vacuum, in its lowest form found, whatever its form in a real solid, liquid or vapour. Molecules are chosen to fill series, and some have never been made.", "series": ["Loss of X from ZnMeX as a radical, in the gas"], "method": {"program": "The DFT code, in Gaussian basis sets, with all electrons and scalar relativity (X2C).", "structures": "Shapes, conformers and spins were searched with the learned potential OrbMol-v2. The lowest few of each spin were then relaxed in PBE0-D3(BJ), which also gave the harmonic vibrations. That used x2c-TZVPPall on C and H, and the energies' basis on other atoms.", "energies": "Single points on those structures, each with a search for lower electronic states, in x2c-TZVPPall (quadruple zeta from K on) with added diffuse functions, and with no counterpoise correction. Open shells are unrestricted, and so is a singlet where that lowers it. Each species has the spin that is lowest in ωB97M-V, which is the main method. ωB97M(2) is a double hybrid.", "CCSD(T)": "On restricted Hartree–Fock orbitals, in x2c-TZVPPall, plus MP2's change on going to x2c-QZVPPall with added diffuse functions. Hf to Hg instead have cc-pwCVTZ-PP and cc-pwCVQZ-PP, with core potentials. The valence is correlated, with any shells just under it, and the rest is frozen. It isn't extrapolated to a complete basis.", "thermal_terms": "An ideal gas at 1 bar, of rigid rotors with PBE0-D3(BJ)'s unscaled harmonic vibrations. The entropy of modes under about 100 cm⁻¹ is damped by Grimme's formula. Only one conformer counts, so entropies and free energies of floppy molecules are rough. All the methods share these terms, and the spin–orbit shift.", "charges_and_bond_orders": "Intrinsic charges and spin populations come from the DFT code's own form of intrinsic atomic orbitals, and bond orders are Wiberg–Mayer indices in similar orbitals.", "spin_orbit_coupling": "Only degenerate radicals' first-order lowering is counted, from their PBE0 orbitals, or for a free atom from the DFT code's built-in PBE atom."}, "check_against_measurements": "This reaction counts as unchecked, as the check had too few cases like it. On 36 measured main-group bond enthalpies (nearly all to H, halogens or alkyls, and none of them to Ga or In), ωB97M-V is off by a mean of 10 kJ/mol (3.1%), and passes the marks that were set beforehand.", "check_of_the_search": "Of 139 random reactions that were searched again, with 2.5 times the effort and other random starts, 0 of 263 species and 2 of 32 saddles came out over 4 kJ/mol lower. The largest fall in a barrier was 41 kJ/mol (13%). The reaction enthalpies moved by a mean of 0.1 kJ/mol (0.04%). That leaves out 1 whose repeat hadn't ended.", "products_less_reactants": {"enthalpy_at_298_K_kJ_per_mol": {"ωB97M-V": 319.9, "PBE0-D3(BJ)": 304.5, "r²SCAN-D4": 301.1, "ωB97M(2)": 330.4, "CCSD(T)": 338.6}, "agreement": "The 5 values agree on its sign. They span 38 kJ/mol, or 12% of ωB97M-V's.", "its_parts_kJ_per_mol": {"ωB97M-V electronic energy": 333.0, "spin–orbit shift": 0.0, "PBE0-D3(BJ) zero-point energy": -13.6, "heating to 298 K": 0.5}, "PBE0-D3(BJ)_entropy_at_298_K_J_per_mol_K": 150, "ωB97M-V_Gibbs_energy_at_1_bar_kJ_per_mol": {"298 K": 275, "500 K": 242, "700 K": 209}, "D3(BJ)_dispersion's_part_of_PBE0's_value_kJ_per_mol": 7.2}, "the_broken_bond_in_PBE0-D3(BJ)": {"ligand": "NHEt", "distances_Å": {"Zn–N": 1.805}, "bond_order": 0.5, "relaxed_force_constant_N_per_m": 343, "ligand's_intrinsic_charge_e": -0.71, "ligand's_Bader_charge_e": -0.55, "electronic_energy_to_part_the_unrelaxed_fragments_kJ_per_mol": 326, "their_relaxation_afterwards_kJ_per_mol": {"the rest": -5, "the ligand": -4}}, "ceilings_on_the_rate": {"method": "A rough ceiling, as no path was searched: the equilibrium constant, times the rate at which the two products would rejoin if every collision of hard spheres 5 Å across did so, and at most kT/h. A barrier to rejoining, a change of spin or the need to line up makes the real rate lower, perhaps by powers of ten. It's the forward rate alone, in the high-pressure limit, so a small molecule at a reactor's pressure can be far slower, and a surface far faster. The rates aren't checked against measurements, and an error of 10 kJ/mol changes one 8-fold at 300 °C. The methods share their entropies, whose error can be tenfold too, and isn't in the spread.", "200 °C": {"log10_of_the_rate_per_s": {"ωB97M-V": -17.4, "PBE0-D3(BJ)": -15.7, "r²SCAN-D4": -15.3, "ωB97M(2)": -18.5, "CCSD(T)": -19.4}, "spread_across_methods_in_powers_of_ten": 4.1, "in_ωB97M-V": {"set_by": "the products' parting", "ΔH_kJ_per_mol": 319, "log10_of_the_prefactor_of_exp(−ΔH/RT)_per_s": 17.8}}, "300 °C": {"log10_of_the_rate_per_s": {"ωB97M-V": -11.2, "PBE0-D3(BJ)": -9.8, "r²SCAN-D4": -9.5, "ωB97M(2)": -12.1, "CCSD(T)": -12.9}, "spread_across_methods_in_powers_of_ten": 3.4, "in_ωB97M-V": {"set_by": "the products' parting", "ΔH_kJ_per_mol": 318, "log10_of_the_prefactor_of_exp(−ΔH/RT)_per_s": 17.8}}, "400 °C": {"log10_of_the_rate_per_s": {"ωB97M-V": -6.8, "PBE0-D3(BJ)": -5.6, "r²SCAN-D4": -5.4, "ωB97M(2)": -7.6, "CCSD(T)": -8.3}, "spread_across_methods_in_powers_of_ten": 2.9, "in_ωB97M-V": {"set_by": "the products' parting", "ΔH_kJ_per_mol": 317, "log10_of_the_prefactor_of_exp(−ΔH/RT)_per_s": 17.8}}}, "species": [{"species": "ZnMe(NHEt)", "name": "(ethylamido)(methyl)zinc", "formula": "C3H9NZn", "spin": "singlet", "starts_relaxed": {"by the learned potential": 32, "by DFT, until clearly higher": 2}, "in_PBE0-D3(BJ)": {"bonds_to_the_centre": [{"ligand": "Me", "count": 1, "distances_Å": {"Zn–C": 1.911}, "bond_order": 0.63, "relaxed_force_constant_N_per_m": 242, "ligand's_intrinsic_charge_e": -0.55}, {"ligand": "NHEt", "count": 1, "distances_Å": {"Zn–N": 1.805}, "bond_order": 0.5, "relaxed_force_constant_N_per_m": 343, "ligand's_intrinsic_charge_e": -0.71}], "angles_degrees": {"C–Zn–N": [179]}, "centre's_charge_e": {"intrinsic": 1.25, "Bader": 0.93}, "dipole_moment_D": 0.2, "highest_filled_level_eV": -5.9, "orbital_gap_eV": 5.57, "zero_point_energy_kJ_per_mol": 307.4, "entropy_at_298_K_J_per_mol_K": 380, "strongest_harmonic_infrared_bands_[cm⁻¹,km/mol]": [[708, 58], [1169, 52], [1311, 90], [2970, 118], [3124, 46]], "atoms_Å": "Zn 0.000 0.000 0.000; C 1.228 0.985 1.083; H 0.716 1.494 1.901; H 1.985 0.327 1.514; H 1.744 1.740 0.486; C -1.160 0.774 -2.731; C -1.698 -0.570 -2.289; N -1.156 -0.952 -1.008; H -1.565 1.070 -3.700; H -0.069 0.745 -2.821; H -1.424 1.553 -2.008; H -1.453 -1.313 -3.063; H -2.795 -0.512 -2.258; H -1.496 -1.845 -0.690"}}, {"species": "ZnMe", "name": "methylzinc", "formula": "CH3Zn", "spin": "doublet", "⟨S²⟩_in_ωB97M-V": 0.756, "starts_relaxed": {"by the learned potential": 16, "by DFT, until clearly higher": 3}, "in_PBE0-D3(BJ)": {"bonds_to_the_centre": [{"ligand": "Me", "count": 1, "distances_Å": {"Zn–C": 2.005}, "bond_order": 0.64, "relaxed_force_constant_N_per_m": 138, "ligand's_intrinsic_charge_e": -0.57}], "centre's_charge_e": {"intrinsic": 0.57, "Bader": 0.32}, "centre's_intrinsic_spin_population": 0.57, "dipole_moment_D": 0.25, "highest_filled_level_eV": -5.12, "orbital_gap_eV": 2.98, "zero_point_energy_kJ_per_mol": 89.6, "entropy_at_298_K_J_per_mol_K": 254, "strongest_harmonic_infrared_bands_[cm⁻¹,km/mol]": [[452, 9], [1099, 5], [1432, 8], [3048, 14], [3156, 14]], "atoms_Å": "Zn 0.000 0.000 0.000; C -0.576 1.167 -1.526; H -1.552 1.592 -1.293; H -0.636 0.559 -2.429; H 0.159 1.962 -1.656"}}, {"species": "NHEt", "name": "ethylaminyl radical", "formula": "C2H6N", "smiles": "CC[NH]", "spin": "doublet", "⟨S²⟩_in_ωB97M-V": 0.754}], "run_times": ["search over shapes, conformers and spins, with the learned potential OrbMol-v2, 3 runs (5 to 14 atoms): 15 to 72 s each on 4 vCPUs (AMD EPYC, Intel Xeon).", "PBE0-D3(BJ) relaxations and vibrations, in the DFT code, 3 runs (5 to 14 atoms): 27 to 191 s each on 4 vCPUs (AMD EPYC).", "single points in four functionals, with PBE0's charges and bond orders, in the DFT code, 3 runs (5 to 14 atoms): 32 to 89 s each on 4 vCPUs (AMD EPYC).", "CCSD(T) in a triple-zeta basis, and MP2 in a quadruple-zeta one, in the DFT code (14 atoms): 78 s on 16 vCPUs (AMD EPYC).", "CCSD(T) in a triple-zeta basis, and MP2 in a quadruple-zeta one, in the DFT code (5 atoms): 20 s on 4 vCPUs (AMD EPYC).", "CCSD(T) in a triple-zeta basis, and MP2 in a quadruple-zeta one, in the DFT code (9 atoms): 43 s on 8 vCPUs (AMD EPYC).", "PBE0-D3(BJ) single points of the two unrelaxed fragments, in the DFT code (5 atoms): 8 s on 4 vCPUs (AMD EPYC)."]}